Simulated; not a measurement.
{"formula": "Fe2CoNiN", "space_group": "P4/mmm", "property": "electric field gradients and quadrupole couplings", "method": {"name": "r²SCAN", "program": "our DFT code", "known_error": "In our tests on 74 crystals, none a known magnet or with a U, 83 quadrupole couplings lay typically 10% from the measured ones, but small ones can be far off, and in four salts with nearly degenerate d orbitals Fe's Mössbauer splittings were mostly 1.6 to 3 times too large."}, "notes": ["The gradients are for atoms at rest. Vzz is the tensor's principal value of largest size. A coupling is the size of eQVzz/h, for the isotope's tabulated quadrupole moment Q (Stone, IAEA, INDC(NDS)-0833, 2021).", "The gradient at Ni is less sure than the known error says. In our repeats of gradients over 0.3 × 10²¹ V/m² that passed our other checks, our DFT code's and VASP's sizes differed by over a quarter at 17 of 48 sites of Ni and 12 of 44 of Ir, against 4% of all others.", "The gradients are those of the magnetic state, whose order, uneven filling of the orbitals or slight distortion can give a site a gradient or an asymmetry that the structure's symmetry forbids. Where it makes a site's atoms differ, the largest is given. An NQR line leaves out the hyperfine field of that order, which would split it.", "The remaining notes are on the crystal's structure and ground state.", "r²SCAN can give a metal moments that are too large, or that the real one lacks, and can choose the wrong order."], "caution": "Some of these results are doubtful; see the notes after them.", "structure": {"cell": {"a": 3.804, "c": 3.652}, "sites": [["Fe", "2e", 0, 0.5, 0.5], ["Co", "1a", 0, 0, 0], ["Ni", "1c", 0.5, 0.5, 0], ["N", "1d", 0.5, 0.5, 0.5]], "relaxed_in": "r²SCAN", "starting_structure": "a calculated one from the Alexandria database"}, "values": {"sites": {"Fe": {"Vzz_1e21_V_per_m2": -5.09, "asymmetry": 0.53}, "Co": {"Vzz_1e21_V_per_m2": 0.67, "asymmetry": 0.0, "Vzz_axis": "along c", "isotope": "59Co", "quadrupole_coupling_size_MHz": 6.81, "highest_NQR_line_MHz": 1.46}, "Ni": {"Vzz_1e21_V_per_m2": 1.93, "asymmetry": 0.0, "isotope": "61Ni", "quadrupole_coupling_size_MHz": 7.55, "highest_NQR_line_MHz": 3.77}, "N": {"Vzz_1e21_V_per_m2": 0.1, "asymmetry": 0.0, "isotope": "14N", "quadrupole_coupling_size_MHz": 0.048, "highest_NQR_line_MHz": 0.036}}}, "ground_state": {"method": "r²SCAN", "program": "our DFT code", "energy_above_hull_meV_per_atom": 103, "magnetic_order": "ferromagnetic"}, "notes_on_the_results": {"notes": ["By Löwdin's projections, Co's d orbitals hold 7.73 electrons, and dxy + dx²−y² − (dxz + dyz)/2 − dz² is +0.02, with z along the axis of Vzz. These counts move charge from anions to cations, so they compare only between sites with like neighbours, and to about 0.03 electron. A positive imbalance makes Vzz more positive, but uneven p orbitals, which aren't counted, often outweigh it.", "At Fe, Ni and N, a coarser mesh of k-points may change the gradient by up to a quarter, or by 0.04 × 10²¹ V/m² where it is small."]}, "run_times": {"this_property": ["Our DFT code, r²SCAN single point with electric field gradients (5 atoms, 7,200 k-points, spin-polarised): 55 s on 16 vCPUs (AMD EPYC).", "Our DFT code, r²SCAN single point with electric field gradients (5 atoms, 3,528 k-points, spin-polarised): 79 s on 4 vCPUs (AMD EPYC).", "Our DFT code, r²SCAN single point (5 atoms, 1,620 k-points, spin-polarised): 43 s on 4 vCPUs (AMD EPYC).", "Together these used 23 vCPU-minutes."]}}